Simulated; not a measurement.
{"formula": "Mn3Fe2V(PO4)6", "space_group": "P1", "property": "relaxed structure and formation energy", "method": {"name": "r²SCAN+U (U = 1.7 eV on Mn, 2.5 eV on Fe and 1 eV on V)", "program": "dft", "known_error": "On oxides and halides with a U in our tests, it missed measured formation enthalpies by 0.03 eV per atom and volumes by 1% on average. Its competing phases and elements may have used any of our builds. Put on one zero, their energies agreed within 0.13 meV per atom in nine of ten, but about one magnetic run in fifty ended in another state."}, "notes": ["A learned potential took the relaxation's first steps, and DFT finished it. No distortion of lower symmetry was looked for, except any that an order of spins or orbitals brings, so the crystal may be unstable against one.", "The hull is built from a list of measured and predicted phases of these elements, in the same method. Most of those were relaxed by a learned potential and then loosely by DFT, which in a few left the potential's cell as it was.", "The energies of the metals with a U, and of O₂, F₂ and Cl₂, each have a shift that is fitted to measured formation enthalpies.", "A label such as Mn1 counts that element's sites, in the structure's order.", "The formation energy is relative to Mn's fitted energy, Fe's fitted energy, V's fitted energy, black P (measured enthalpies usually start from red P or else from white P, which lies higher) and O₂'s fitted energy.", "In our tests on oxides, the gap in r²SCAN with a U missed measured ones by 0.5 eV on average, and was about as often too wide as too narrow.", "r²SCAN+U can choose the wrong magnetic order, or give one to a crystal that really has none.", "With a U, an order of the d orbitals can distort a crystal far more than it really does."], "caution": "Some of these results are doubtful; see the notes after them.", "structure": {"cell": {"a": 8.234, "b": 8.437, "c": 8.532, "alpha": 60.41, "beta": 61.29, "gamma": 89.98}, "sites": [["Mn", "1a", 0, 0, 0], ["Mn", "1a", 0.1443, 0.7119, 0.577], ["Mn", "1a", 0.5019, 0.5026, 0.992], ["Fe", "1a", 0.07, 0.3578, 0.2836], ["Fe", "1a", 0.5725, 0.8572, 0.2841], ["V", "1a", 0.6417, 0.2176, 0.57], ["P", "1a", 0.3064, 0.3906, 0.5068], ["P", "1a", 0.3195, 0.8162, 0.7887], ["P", "1a", 0.3341, 0.1141, 0.0629], ["P", "1a", 0.8235, 0.3129, 0.0801], ["P", "1a", 0.8237, 0.8981, 0.7845], ["P", "1a", 0.8257, 0.6145, 0.4844], ["O", "1a", 0.0054, 0.4682, 0.8784], ["O", "1a", 0.0088, 0.8682, 0.6528], ["O", "1a", 0.0135, 0.6698, 0.4633], ["O", "1a", 0.1331, 0.8548, 0.9078], ["O", "1a", 0.1363, 0.2327, 0.733], ["O", "1a", 0.1413, 0.0365, 0.1016], ["O", "1a", 0.2707, 0.401, 0.3433], ["O", "1a", 0.3047, 0.6212, 0.9662], ["O", "1a", 0.3089, 0.2797, 0.0953], ["O", "1a", 0.3341, 0.5872, 0.4774], ["O", "1a", 0.3389, 0.8045, 0.6057], ["O", "1a", 0.3736, 0.96, 0.222], ["O", "1a", 0.5016, 0.3526, 0.4654], ["O", "1a", 0.5021, 0.9747, 0.6758], ["O", "1a", 0.5073, 0.1894, 0.8343], ["O", "1a", 0.6341, 0.3459, 0.103], ["O", "1a", 0.6397, 0.7355, 0.9145], ["O", "1a", 0.642, 0.5691, 0.6854], ["O", "1a", 0.8103, 0.1145, 0.1073], ["O", "1a", 0.8143, 0.7779, 0.2942], ["O", "1a", 0.8137, 0.9221, 0.9586], ["O", "1a", 0.8282, 0.0949, 0.617], ["O", "1a", 0.8304, 0.2831, 0.2725], ["O", "1a", 0.8357, 0.4454, 0.4556]], "relaxed_in": "r²SCAN+U (U = 1.7 eV on Mn, 2.5 eV on Fe and 1 eV on V)", "before_relaxation": {"source": "a calculated one from the Materials Project", "space_group": "R3", "cell": {"a": 8.641, "c": 20.777}, "sites": [["Mn", "3a", 0, 0, 0], ["Mn", "3a", 0, 0, 0.2137], ["Mn", "3a", 0, 0, 0.5002], ["Fe", "3a", 0, 0, 0.3575], ["Fe", "3a", 0, 0, 0.8567], ["V", "3a", 0, 0, 0.7142], ["P", "9b", 0.0003, 0.2925, 0.6073], ["P", "9b", 0.0011, 0.7082, 0.1065], ["O", "9b", 0.002, 0.1994, 0.5453], ["O", "9b", 0.0037, 0.8057, 0.0448], ["O", "9b", 0.0054, 0.1922, 0.668], ["O", "9b", 0.0167, 0.8351, 0.7776], ["O", "9b", 0.023, 0.1874, 0.2829], ["O", "9b", 0.1347, 0.669, 0.8355], ["O", "9b", 0.1676, 0.6839, 0.0996], ["O", "9b", 0.1696, 0.4827, 0.601]]}}, "values": {"formation_energy_eV_per_atom": -2.272, "energy_above_hull_meV_per_atom": 68, "band_gap_eV": 0.59, "gap_is_direct": false, "least_direct_gap_eV": 0.87, "density_g_per_cm3": 3.47, "volume_Å3_per_atom": 11.94, "magnetic_order": "ferromagnetic", "kind_of_order_is_decided_in_this_method": false, "net_moment_μB_per_formula_unit": 20.0, "dimensions_of_bonding": 3, "is_polar": true, "nearest_neighbours_Å": {"P–O": 1.49, "Mn–O": 1.85, "V–O": 1.85, "Fe–O": 2.02}, "neighbours": {"Mn1": "6 O at 1.85 to 1.95 Å [MnO₆ octahedron, angles 80 to 97°]", "Mn2 and Mn3": "6 O (5 at 1.88 to 2.04 and 1 at 2.31 to 2.32 Å) [MnO₆ octahedron, uneven bonds, angles 77 to 103°]", "Fe1 and Fe2": "6 O at 2.02 to 2.30 Å", "V": "6 O at 1.85 to 2.00 Å [VO₆ octahedron, angles 80 to 97°]", "P1, P2, P3, P4, P5 and P6": "4 O at 1.49 to 1.58 Å", "O1, O2, O3, O4, O5, O6, O16, O17 and O18": "1 P at 1.49 to 1.53 Å and 1 Mn at 1.85 to 2.04 Å (P–O–Mn 150 to 159°)", "O7 and O12": "1 P at 1.52 Å, 1 Fe at 2.02 to 2.03 Å (P–O–Fe 146 to 148°) and 1 Mn at 2.31 to 2.32 Å", "O8, O9, O10, O11, O19, O20 and O21": "1 P at 1.54 to 1.58 Å, 1 Mn at 1.91 to 1.97 Å and 1 Fe at 2.13 to 2.27 Å", "O13, O14 and O15": "1 P at 1.52 to 1.54 Å and 1 V at 1.85 to 1.87 Å (P–O–V 150 to 157°)", "O22, O23 and O24": "1 P at 1.55 to 1.56 Å, 1 V at 1.94 to 2.00 Å and 1 Fe at 2.13 to 2.30 Å"}, "shortest_distances_of_other_pairs_Å": {"Mn–Fe": 2.94, "Fe–V": 2.95}, "lowest_mixture_of_other_formulas": [{"formula": "FePO4", "space_group": "P-1", "share_of_atoms": 0.333, "formation_energy_eV_per_atom": -2.197, "structure_is_from": "the Materials Project"}, {"formula": "Mn2P2O7", "space_group": "C2/m", "share_of_atoms": 0.306, "formation_energy_eV_per_atom": -2.459}, {"formula": "VO(PO4)", "space_group": "P4/n", "share_of_atoms": 0.194, "formation_energy_eV_per_atom": -2.397, "structure_is_from": "the Materials Project"}, {"formula": "MnPO4", "space_group": "P2_1/c", "share_of_atoms": 0.167, "formation_energy_eV_per_atom": -2.34, "structure_is_by_analogy": true}], "energy_above_that_mixture_meV_per_atom": 68}, "notes_on_the_results": {"notes": ["Another state ties with parallel spins, which are shown by convention.", "The crystal's relaxation began in space group R3 with 36 atoms in the primitive cell, and didn't keep that symmetry.", "Through its 6 O, each Mn shares a face with 1 Fe, and corners with 6 P. Through its 6 O, Fe1 shares faces with 1 Mn and 1 V, and corners with 6 P. Through its 6 O, Fe2 shares faces with 2 Mn, and corners with 6 P. Through its 6 O, V shares a face with 1 Fe, and corners with 6 P. Through its 4 O, each P shares corners with 3 Mn, 2 Fe and 1 V.", "The FePO₄ in the mixture lies 17 meV per atom below a measured form, which is in space group P3_121 (COD 1518115).", "No other structure of this formula was found to lie lower.", "The magnetic order is undecided, since the lowest states are too close to rank with confidence.", "The gap depends on the order: in r²SCAN+U and on the same k-points, another state, with opposed spins and no net moment, has a gap that is 0.17 eV wider.", "Occupations of the d shells' natural orbitals, out of 1 for each spin, with U = 2.5 eV on Fe and 1.7 eV on Mn and 1 eV on V: Mn3, majority 1.00, 0.99 × 2, 0.97, 0.40 and minority 0.22, 0.14, 0.09, 0.07, 0.06; Mn2, majority 1.00, 0.99 × 2, 0.98, 0.39 and minority 0.22, 0.14, 0.09, 0.07, 0.06; Mn1, majority 0.99 × 3, 0.48, 0.46 and minority 0.29, 0.28, 0.14 × 2, 0.11; Fe2, majority 1.00 × 3, 0.99 × 2 and minority 0.98, 0.10, 0.06, 0.03, 0.02. Other sites are left out.", "The electrons with a U may settle in several states, and this is the lowest that a search found in this cell. The orbitals with a U have less symmetry than the starting structure, and the atoms were free to follow.", "The band gap runs from the top of the valence bands at Γ in the minority spin to the bottom of the conduction bands at the zone-boundary point k = (0, 0, 0.5) in the other. The least direct gap within one spin lies at the zone-boundary point k = (0, 0, 0.5). Here k is in the reciprocal axes of the conventional cell."]}, "run_times": {"relaxation_and_ground_state": ["The learned potential PET-OMat, first guess at the structure, which DFT may not use (36 atoms): 19 s on 4 vCPUs (AMD EPYC).", "r²SCAN+U single point, 5 runs (36 atoms, 3×3×3 k-mesh, spin-polarised): 29 s to 7.3 min each on 16 vCPUs (AMD EPYC), summing to 18 min.", "r²SCAN+U search for the lowest filling of the orbitals, 3 runs (36 atoms, spin-polarised, light settings): from 2.4 min (8 k-points) to 27 min (9 k-points) on 4 vCPUs (AMD EPYC), summing to 36 min.", "r²SCAN+U single point, 111 runs (spin-polarised): from 17 s (36 atoms, 3×3×3 k-mesh, light settings) to 5.0 min (72 atoms, 90 k-points) on 16 vCPUs, summing to 1.7 h.", "r²SCAN+U relaxation, 4 runs (spin-polarised): from 96 s (36 atoms, 48 k-points, 7 steps) to 4.7 min (36 atoms, 48 k-points, 20 steps) on 16 vCPUs (AMD EPYC), summing to 13 min.", "r²SCAN+U single point with band energies, 2 runs (36 atoms, 180 k-points, spin-polarised): 3.4 min (bands at 30 k-points) and 6.2 min (bands at 229 k-points) on 16 vCPUs (AMD EPYC).", "Together these used 41 vCPU-hours."]}}